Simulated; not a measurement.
{"material": "amorphous SiO₂/largely crystalline HfO₂ with an oxide layer of 75% Zr and 25% Pb", "family": "dipole layers between amorphous silica and largely crystalline hafnia", "design": {"dopant": "Zr", "codopant": "Pb", "share": 25}, "added_cations_1e14_per_cm2": {"Pb": 1.81, "Zr": 5.44}, "method": "Learned potentials made this structure. NEP89 quenched the two films, and PET-MAD relaxed them, and then, with every mass set to 25 u, melted the middle of the stack at 5000 K, held it at 3200 K for 4.5 ps, cooled it to 1400 K in 9 ps and then to 100 K, and relaxed it. r²SCAN at 500 eV (PAW, Γ point, dipole correction) then relaxed it for up to 12 steps, towards 0.12 eV/Å. Atoms tagged 0 stayed where the potentials put them, and those tagged 2 moved as one body. The undoped stacks' and crystalline oxides' values were calculated beforehand in the DFT code, with the same PAW files. A threshold shift is the vacuum step of a blank, which is the same stack with a layer of HfO₂, less this stack's.", "check_against_measurements": "This method missed its check: for six elements, differences between mean shifts were 0.32 V off, where 0.25 was allowed and predicting no change gives 0.44. That supports a large change's direction, and not its size. The other quantities are unchecked. No measured shift was compared for Pb. No measured shift was compared for Zr.", "limits": "There is no silicon channel, gate metal or fixed charge, and the layer was put at the interface by hand. The potentials have no explicit long-range electrostatics. PET-MAD's energies favour large dipoles more than r²SCAN's do, so it probably exaggerates differences between layers. The slab's free faces can set its gap. The melt's height is fixed by an assumed volume for each oxide, which the added thickness mostly repeats.", "note": "This is one small glass. Its step scatters from glass to glass by 0.6 to 1.2 V, depending on the layer, so only the mean of many is a prediction. A state's shares are as the DFT code divides it among the atoms, and another division would give other shares.", "zero_of_the_shifts": "The blank only adds HfO₂ to HfO₂, which should shift nothing, yet its vacuum step lies 0.26 ± 0.05 V from that of the stack with no layer, for an unknown cause. So the zero of these shifts is unsure by about that much, and those from the blank were mostly more negative than the measured ones. This layer's mean shift is negative from the blank and positive from the stack with no layer, so the calculation doesn't show which way it moves a threshold.", "threshold_shift_of_all_cells_V": {"mean": -0.246, "standard_error": 0.059, "cells": 128, "mean_from_the_stack_with_no_layer": 0.019}, "r2SCAN": {"vacuum_step_hafnia_less_silica_eV": -0.665, "slab_gap_eV": 4.028, "highest_filled_state_shares": {"O": 0.95, "Si": 0.0, "Hf": 0.03, "Zr": 0.01, "Pb": 0.01}, "lowest_empty_state_shares": {"O": 0.43, "Si": 0.03, "Hf": 0.05, "Zr": 0.05, "Pb": 0.44}, "threshold_shift_V": -0.894, "largest_force_left_eV_per_angstrom": 0.101, "dopants": {"Pb": {"effective_coordination_number": 3.27, "oxygen_bond_angstrom": 2.354, "share_of_its_oxygens_on_Si": 0.29, "share_of_its_oxygens_on_Hf": 0.57}, "Zr": {"effective_coordination_number": 5.04, "oxygen_bond_angstrom": 2.063, "share_of_its_oxygens_on_Si": 0.26, "share_of_its_oxygens_on_Hf": 0.74}}, "Si_O_Si_bridges": 42, "oxygens_on_one_Si": 12, "O_O_bonds": 0}, "structure_from_the_learned_potentials": {"cell_angstrom": [10.5, 10.5, 29.0], "elements": "O O Si O O O O Si Si O O Si O O O Si O O Si Si Si O O Si O O O Si O O Si Si O O O O O Si Si O O O Si Si O O Si O O Si O O O O O O O O O Si O Si Si O O O O Si Si O O Si O Hf O Hf O Hf Hf O O Hf Hf O O O O Hf O O O O O O O Hf O Hf O Hf O Hf O O Hf O O Hf O O O Hf O Hf O O O O O Hf O O O Hf O O O O Hf Hf O Hf Hf Hf O O O Hf O O O O O Hf O Zr O O Zr Pb O O O O Zr O O O Zr Zr O O Zr Pb O O", "tags": "0111010001010011100100100000110011000100101011101110101000011010111101111122111211212222112221121111121221112222222211111211121212211212222112221111111111111111111111", "positions_angstrom": [[2.293, 9.936, 7.162], [7.992, 0.631, 9.753], [7.911, 7.329, 14.228], [2.788, 5.449, 10.797], [10.026, 10.475, 7.367], [9.485, 5.478, 11.877], [7.614, 9.796, 6.059], [3.198, 8.731, 6.568], [0.568, 2.601, 8.635], [5.254, 9.042, 12.628], [9.346, 1.275, 5.271], [5.528, 7.521, 12.217], [1.461, 1.271, 8.643], [9.196, 4.045, 5.402], [4.685, 0.973, 13.16], [6.628, 6.353, 9.726], [8.73, 8.589, 13.715], [6.15, 9.936, 8.214], [1.002, 10.329, 8.062], [5.908, 3.652, 11.254], [3.392, 6.002, 7.444], [3.493, 7.612, 7.721], [5.884, 3.766, 12.879], [0.441, 7.893, 5.768], [5.853, 1.203, 6.253], [0.282, 7.858, 7.409], [1.754, 5.787, 7.511], [6.083, 5.442, 6.71], [8.206, 6.666, 9.84], [5.504, 0.327, 10.694], [0.398, 6.431, 8.22], [9.341, 2.633, 6.191], [6.257, 5.032, 10.538], [4.356, 3.345, 10.653], [2.081, 8.043, 5.496], [0.166, 2.857, 7.093], [4.703, 9.292, 6.086], [3.2, 4.231, 9.826], [6.062, 10.117, 6.598], [10.09, 9.16, 5.186], [6.419, 4.473, 20.21], [6.029, 2.026, 8.713], [5.723, 0.056, 12.305], [9.2, 10.286, 5.962], [0.915, 9.482, 9.491], [1.739, 3.532, 9.425], [0.819, 8.908, 11.018], [9.614, 5.577, 7.624], [9.514, 1.55, 11.797], [6.388, 3.465, 14.406], [9.722, 2.662, 9.543], [6.267, 6.156, 8.153], [2.114, 7.969, 11.308], [4.55, 5.86, 6.243], [0.638, 10.035, 12.181], [10.116, 6.56, 5.256], [7.469, 5.895, 5.936], [5.995, 3.833, 6.714], [8.076, 2.392, 7.171], [6.401, 0.561, 9.38], [4.152, 6.731, 12.565], [9.087, 5.544, 6.047], [8.602, 1.943, 10.53], [3.85, 4.76, 8.414], [9.887, 8.121, 11.23], [5.039, 2.902, 15.218], [0.661, 8.896, 17.169], [2.645, 6.57, 11.968], [6.465, 2.39, 7.196], [7.256, 2.765, 10.949], [0.326, 6.333, 9.787], [9.524, 6.611, 10.754], [8.159, 3.312, 17.348], [6.668, 9.117, 16.873], [4.583, 0.6, 21.804], [8.075, 1.862, 23.383], [9.83, 0.439, 14.925], [8.498, 5.187, 16.408], [1.033, 1.758, 19.83], [6.321, 3.013, 23.812], [0.885, 3.27, 13.212], [4.037, 3.754, 16.76], [9.821, 4.448, 22.281], [7.812, 8.665, 18.599], [4.582, 5.85, 21.799], [9.828, 0.571, 23.757], [1.072, 0.605, 21.8], [4.577, 7.109, 23.38], [9.397, 1.906, 19.613], [9.67, 4.54, 20.197], [9.831, 8.263, 23.81], [8.078, 8.578, 21.997], [4.58, 8.577, 21.992], [6.323, 9.85, 20.26], [6.832, 1.9, 19.674], [4.576, 1.862, 23.383], [10.412, 5.327, 17.452], [4.732, 1.699, 19.845], [2.814, 2.111, 16.419], [4.184, 0.9, 15.091], [4.622, 3.326, 18.616], [1.073, 1.863, 23.382], [2.04, 7.058, 18.649], [1.072, 3.329, 21.99], [1.074, 7.113, 23.377], [2.79, 9.172, 20.165], [10.088, 7.208, 19.68], [8.106, 0.232, 19.517], [6.332, 0.572, 23.755], [4.575, 3.324, 21.988], [2.825, 5.82, 23.742], [9.828, 9.7, 22.284], [8.071, 5.855, 21.8], [2.824, 4.443, 22.278], [8.073, 3.328, 21.992], [1.067, 5.853, 21.797], [5.706, 10.403, 15.711], [2.848, 4.945, 20.188], [5.779, 7.124, 19.8], [8.649, 1.738, 16.09], [7.857, 5.665, 18.315], [2.825, 8.26, 23.808], [2.438, 4.758, 16.078], [4.679, 8.915, 19.482], [2.866, 2.038, 20.384], [6.326, 5.82, 23.756], [9.809, 3.908, 15.349], [6.325, 8.262, 23.814], [0.941, 8.78, 19.163], [6.331, 9.695, 22.286], [8.083, 0.605, 21.801], [4.714, 5.356, 19.54], [8.083, 3.503, 19.374], [6.324, 4.447, 22.283], [9.014, 6.166, 14.582], [9.823, 3.014, 23.81], [2.825, 0.571, 23.75], [8.077, 7.11, 23.384], [2.824, 3.012, 23.808], [4.535, 0.26, 18.621], [7.894, 0.378, 17.377], [1.078, 8.58, 21.986], [9.822, 5.821, 23.752], [2.828, 9.696, 22.283], [9.861, 9.822, 20.15], [1.136, 0.163, 16.46], [0.016, 1.828, 16.89], [4.434, 5.623, 17.565], [0.032, 4.951, 13.5], [3.004, 7.13, 16.546], [7.51, 2.313, 14.552], [7.305, 7.62, 15.729], [2.602, 10.223, 15.21], [6.76, 6.935, 13.124], [7.989, 7.002, 19.726], [4.971, 8.392, 17.572], [1.224, 3.486, 18.723], [1.416, 0.322, 18.556], [0.866, 3.679, 16.725], [0.916, 5.516, 19.458], [5.85, 7.493, 10.6], [6.82, 4.734, 15.306], [9.218, 10.377, 13.099], [1.454, 1.781, 11.769], [1.608, 6.123, 13.124], [7.286, 0.205, 12.648]]}, "structure_after_r2SCAN": {"cell_angstrom": [10.5, 10.5, 29.0], "elements": "O O Si O O O O Si Si O O Si O O O Si O O Si Si Si O O Si O O O Si O O Si Si O O O O O Si Si O O O Si Si O O Si O O Si O O O O O O O O O Si O Si Si O O O O Si Si O O Si O Hf O Hf O Hf Hf O O Hf Hf O O O O Hf O O O O O O O Hf O Hf O Hf O Hf O O Hf O O Hf O O O Hf O Hf O O O O O Hf O O O Hf O O O O Hf Hf O Hf Hf Hf O O O Hf O O O O O Hf O Zr O O Zr Pb O O O O Zr O O O Zr Zr O O Zr Pb O O", "tags": "0111010001010011100100100000110011000100101011101110101000011010111101111122111211212222112221121111121221112222222211111211121212211212222112221111111111111111111111", "positions_angstrom": [[2.293, 9.936, 7.162], [7.962, 0.642, 9.784], [7.829, 7.376, 14.083], [2.764, 5.475, 10.746], [10.026, 10.475, 7.367], [9.45, 5.432, 11.811], [7.614, 9.796, 6.059], [3.198, 8.731, 6.568], [0.568, 2.601, 8.635], [5.183, 9.065, 12.591], [9.346, 1.275, 5.271], [5.465, 7.56, 12.133], [1.461, 1.271, 8.643], [9.196, 4.045, 5.402], [4.484, 1.001, 13.04], [6.595, 6.398, 9.713], [8.624, 8.645, 13.562], [6.15, 9.936, 8.214], [1.002, 10.329, 8.062], [5.854, 3.679, 11.166], [3.392, 6.002, 7.444], [3.493, 7.612, 7.721], [5.746, 3.806, 12.765], [0.441, 7.893, 5.768], [5.853, 1.203, 6.253], [0.282, 7.858, 7.409], [1.754, 5.787, 7.511], [6.083, 5.442, 6.71], [8.17, 6.708, 9.845], [5.424, 0.329, 10.644], [0.398, 6.431, 8.22], [9.341, 2.633, 6.191], [6.177, 5.081, 10.496], [4.315, 3.327, 10.582], [2.081, 8.043, 5.496], [0.166, 2.857, 7.093], [4.703, 9.292, 6.086], [3.17, 4.237, 9.804], [6.062, 10.117, 6.598], [10.09, 9.16, 5.186], [6.121, 4.602, 19.953], [6.029, 2.026, 8.713], [5.594, 0.094, 12.263], [9.2, 10.286, 5.962], [0.89, 9.474, 9.465], [1.712, 3.546, 9.412], [0.792, 8.924, 10.996], [9.614, 5.577, 7.624], [9.47, 1.64, 11.782], [6.236, 3.534, 14.283], [9.7, 2.668, 9.504], [6.267, 6.156, 8.153], [2.109, 8.013, 11.266], [4.55, 5.86, 6.243], [0.567, 10.081, 12.114], [10.116, 6.56, 5.256], [7.469, 5.895, 5.936], [5.995, 3.833, 6.714], [8.076, 2.392, 7.171], [6.379, 0.561, 9.379], [4.113, 6.75, 12.509], [9.087, 5.544, 6.047], [8.57, 1.993, 10.501], [3.85, 4.76, 8.414], [9.886, 8.104, 11.214], [4.883, 2.967, 15.07], [0.349, 8.941, 16.925], [2.61, 6.599, 11.913], [6.465, 2.39, 7.196], [7.234, 2.842, 10.88], [0.312, 6.326, 9.779], [9.501, 6.604, 10.732], [7.95, 3.4, 17.151], [6.456, 9.166, 16.656], [4.278, 0.719, 21.543], [7.77, 1.981, 23.122], [9.658, 0.498, 14.789], [8.33, 5.28, 16.24], [0.734, 1.807, 19.576], [6.016, 3.132, 23.55], [0.884, 3.293, 13.18], [3.804, 3.919, 16.494], [9.516, 4.566, 22.019], [7.531, 8.76, 18.399], [4.278, 5.969, 21.537], [9.523, 0.69, 23.496], [0.767, 0.724, 21.538], [4.272, 7.228, 23.119], [9.1, 2.017, 19.397], [9.366, 4.672, 19.952], [9.526, 8.382, 23.549], [7.774, 8.697, 21.735], [4.275, 8.696, 21.73], [6.001, 9.983, 19.993], [6.528, 2.014, 19.415], [4.271, 1.981, 23.122], [10.206, 5.404, 17.236], [4.424, 1.81, 19.573], [2.574, 2.283, 16.193], [3.99, 0.989, 14.978], [4.327, 3.454, 18.349], [0.768, 1.982, 23.12], [1.764, 7.162, 18.413], [0.767, 3.448, 21.729], [0.77, 7.232, 23.115], [2.502, 9.261, 19.914], [9.793, 7.311, 19.441], [7.808, 0.339, 19.294], [6.027, 0.691, 23.493], [4.27, 3.443, 21.727], [2.52, 5.939, 23.481], [9.523, 9.818, 22.022], [7.766, 5.974, 21.538], [2.519, 4.562, 22.016], [7.768, 3.447, 21.731], [0.762, 5.972, 21.535], [5.527, 10.484, 15.501], [2.558, 5.058, 19.931], [5.479, 7.243, 19.542], [8.45, 1.82, 15.948], [7.593, 5.767, 18.078], [2.52, 8.379, 23.547], [2.159, 4.884, 15.813], [4.382, 9.034, 19.206], [2.562, 2.129, 20.129], [6.021, 5.939, 23.495], [9.624, 3.927, 15.177], [6.02, 8.381, 23.552], [0.646, 8.855, 18.925], [6.026, 9.814, 22.024], [7.778, 0.724, 21.54], [4.42, 5.479, 19.284], [7.794, 3.603, 19.165], [6.019, 4.566, 22.021], [8.946, 6.242, 14.45], [9.518, 3.133, 23.549], [2.52, 0.69, 23.489], [7.772, 7.229, 23.123], [2.519, 3.13, 23.547], [4.212, 0.381, 18.338], [7.635, 0.46, 17.17], [0.773, 8.698, 21.725], [9.517, 5.94, 23.491], [2.524, 9.814, 22.022], [9.576, 9.943, 19.897], [0.869, 0.194, 16.238], [-0.206, 1.881, 16.756], [4.149, 5.769, 17.308], [-0.006, 4.964, 13.45], [2.685, 7.254, 16.286], [7.352, 2.389, 14.402], [7.166, 7.667, 15.552], [2.421, 10.305, 15.072], [6.723, 6.944, 12.962], [7.702, 7.082, 19.51], [4.723, 8.502, 17.306], [0.932, 3.57, 18.534], [1.154, 0.364, 18.314], [0.681, 3.705, 16.541], [0.631, 5.61, 19.218], [5.775, 7.555, 10.516], [6.656, 4.834, 15.125], [9.094, 10.434, 12.972], [1.492, 1.784, 11.777], [1.55, 6.167, 13.044], [7.148, 0.309, 12.615]]}, "run_times": ["melt and quench of 2 cells with the learned potential PET-MAD, 64 runs (166 atoms): 2,293 to 5,320 s each on 4 vCPUs (AMD EPYC, Intel Xeon).", "r²SCAN relaxation, 128 runs (166 atoms): 128 to 1,080 s each on 16 vCPUs (AMD EPYC, Intel Xeon).", "HSE06 single point, 4 runs (166 atoms): 468 to 737 s each on 16 vCPUs (AMD EPYC, Intel Xeon)."]}